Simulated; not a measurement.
{"material": "amorphous Si₅₆Al₃₀P₁₄ oxide", "family": "silicate glasses and oxynitrides", "design": {"base": "Si", "second": "P", "second_percent": 14, "third": "Al", "third_percent": 30, "fourth": null, "fourth_percent": 0, "nitrogen": 0}, "nominal_atomic_percent": {"Al": 10.27, "O": 65.75, "P": 4.79, "Si": 19.18}, "method": "One cell of this glass, which learned potentials quenched from the melt and DFT then relaxed. One cell's values scatter about the glass's. Springs kept the hot anions from pairing. So fast a quench leaves more disorder than a real glass has, and the composition may really crystallise or unmix. VASP then calculated the cells in r²SCAN+rVV10 at one k-point, without spin. A learned potential proposes how the ions follow a strain or a field, and directions in which it slides are pinned. That can leave one cell's modulus a fifth too high. The moduli are Voigt's averages, an upper bound. Neighbours are counted within 1.32 times the cation's usual distance to its three nearest anions, and their means are over the cations. The mean bond length averages each kind of bond's median. The formation energy is from the elements' crystals and molecules, with no correction. The electrons' responses are plain r²SCAN's. The spectrum is of independent electrons on a finer mesh, with the empty bands raised by HSE06's shift. Tauc's line is fitted where α is 30,000 to 200,000 per cm, and no gap is given where it ends well below the cells' lowest transitions. The index is at 633 nm, from ε∞ in a finite field, with that spectrum's dispersion.", "check_against_measurements": {"summary": "Against measurements on dense films and bulk glasses of oxides and oxynitrides, this method's mean error, and its root-mean-square error in a change, were: density 1% low and 5% (45 cases); Young's modulus 18% low and 21% (29 cases); index 1% high and 3% (34 cases); dielectric constant κ 3% low and 37% (76 cases); Tauc gap 13% low and 23% (31 cases, and 1 with no value). Over amorphous materials of all sorts, they were 1% high and 2% for 50 bond lengths, and 1% high and 13% for 53 coordination numbers. No formation energy or thermal conductivity was compared.", "properties": {"density": {"bar": "met", "least_change_taken_as_resolved": "12%"}, "Young's modulus": {"bar": "missed, with an error in a change of 21% (23% among films), against a bar of 11% and 64% for predicting no change", "least_change_taken_as_resolved": "26%"}, "refractive index": {"bar": "missed, with an error in a change of 4.1% among films, against a bar of 3.5% and 19% for predicting no change", "least_change_taken_as_resolved": "7%"}, "dielectric constant κ": {"bar": "missed, with an error in a change of 37% (45% among films), against a bar of 15% and 90% for predicting no change", "least_change_taken_as_resolved": "57%"}, "Tauc gap": {"bar": "missed, with an error in a change of 23%, against a bar of 9% and 39% for predicting no change", "least_change_taken_as_resolved": "26%"}, "mean bond length": {"bar": "missed, with an error in a change of 2.7% among films, against a bar of 2% and 22% for predicting no change", "least_change_taken_as_resolved": "4%"}, "mean coordination number": {"bar": "missed, with an error in a change of 13% (15% among films), against a bar of 10% and 69% for predicting no change", "least_change_taken_as_resolved": "17%"}}}, "atoms_in_the_cell": {"Al": 11, "O": 67, "P": 5, "Si": 19}, "density_g_per_cm3": 2.381, "youngs_modulus_gpa": 85.628, "mean_coordination": 4.086, "mean_bond_length_angstrom": 1.659, "formation_energy_ev_per_atom": -2.943, "static_dielectric_constant": 4.393, "refractive_index": 1.498, "tauc_gap_ev": 7.217, "bulk_modulus_gpa": 49.192, "shear_modulus_gpa": 35.387, "electronic_dielectric_constant": 2.22, "hse06_gap_between_levels_at_gamma_ev": 6.365, "failures": [], "structure_from_the_learned_potential": {"cubic_cell_side_angstrom": 11.279, "positions_angstrom": {"Al": [[7.549, 11.107, 5.365], [1.106, 3.178, 2.832], [9.041, 10.915, 3.02], [8.596, 6.532, 5.579], [10.87, 7.251, 1.372], [4.425, 7.731, 1.851], [5.624, 7.814, 9.955], [8.657, 2.914, 10.236], [5.608, 5.557, 3.943], [11.207, 8.086, 9.63], [4.137, 10.472, 10.888]], "O": [[4.978, 5.027, 10.807], [2.783, 7.039, 6.864], [2.877, 6.852, 1.476], [7.195, 5.245, 0.854], [8.983, 4.378, 2.235], [2.536, 7.863, 4.326], [5.488, 7.348, 0.418], [5.384, 8.352, 3.268], [10.248, 2.737, 6.402], [10.927, 11.222, 0.445], [9.867, 1.022, 2.407], [3.179, 9.935, 9.526], [5.977, 0.417, 5.692], [3.647, 1.461, 5.32], [4.226, 7.551, 9.037], [2.928, 5.392, 8.948], [4.837, 8.176, 5.669], [4.834, 1.869, 7.652], [10.927, 8.551, 0.126], [7.89, 9.172, 8.51], [5.902, 9.567, 10.272], [4.058, 9.358, 1.192], [9.547, 1.904, 0.083], [7.11, 7.017, 9.616], [1.377, 10.34, 7.454], [0.414, 2.284, 1.372], [7.361, 0.138, 3.33], [9.269, 10.496, 4.696], [5.105, 1.616, 3.071], [9.031, 2.494, 8.64], [2.557, 2.333, 3.127], [6.979, 9.334, 5.078], [6.935, 2.685, 10.569], [9.527, 7.87, 5.023], [8.417, 0.751, 6.602], [6.274, 0.52, 0.874], [6.789, 6.861, 4.641], [0.401, 9.412, 4.618], [2.954, 0.107, 0.638], [9.189, 4.48, 10.946], [4.851, 0.859, 10.12], [6.732, 4.303, 3.861], [2.564, 4.661, 0.204], [10.721, 0.627, 7.857], [0.673, 6.166, 0.515], [0.01, 3.462, 4.109], [3.363, 11.055, 3.306], [10.374, 9.599, 6.854], [7.328, 2.463, 2.105], [3.685, 3.102, 9.772], [5.114, 5.866, 2.253], [9.542, 9.602, 2.023], [8.622, 9.824, 10.933], [7.334, 0.322, 9.657], [0.254, 7.422, 2.925], [4.167, 5.825, 4.851], [1.617, 4.84, 2.425], [9.38, 5.043, 5.244], [9.757, 7.322, 9.135], [8.045, 6.84, 7.161], [8.78, 2.731, 4.287], [3.92, 10.753, 7.079], [11.003, 9.825, 9.216], [1.466, 7.562, 9.089], [9.28, 6.558, 1.132], [1.69, 9.455, 2.314], [2.584, 1.016, 8.707]], "P": [[6.02, 8.271, 4.666], [11.164, 10.456, 7.857], [1.942, 5.667, 1.209], [8.73, 5.17, 0.926], [10.54, 1.349, 1.074]], "Si": [[1.236, 8.504, 3.561], [9.47, 1.682, 7.344], [6.407, 1.202, 10.655], [7.459, 10.007, 9.814], [2.835, 6.967, 8.502], [9.988, 9.854, 0.499], [3.538, 4.61, 10.189], [5.704, 5.765, 0.737], [2.934, 10.403, 1.896], [10.0, 3.562, 5.036], [2.779, 10.744, 8.222], [3.968, 1.771, 9.001], [6.458, 1.143, 2.385], [7.914, 3.489, 3.189], [3.506, 7.166, 5.44], [4.643, 0.794, 6.406], [8.256, 7.516, 8.582], [3.627, 1.339, 3.708], [10.206, 9.263, 5.246]]}}, "structure_relaxed_by_dft": {"cubic_cell_side_angstrom": 11.279, "positions_angstrom": {"Al": [[7.546, 11.106, 5.362], [1.101, 3.169, 2.821], [9.025, 10.901, 3.017], [8.573, 6.534, 5.569], [10.877, 7.26, 1.378], [4.434, 7.724, 1.854], [5.628, 7.819, 9.964], [8.653, 2.915, 10.237], [5.62, 5.565, 3.951], [11.207, 8.087, 9.635], [4.14, 10.465, 10.887]], "O": [[4.986, 5.02, 10.814], [2.789, 7.072, 6.868], [2.887, 6.839, 1.49], [7.209, 5.272, 0.856], [8.99, 4.367, 2.219], [2.544, 7.886, 4.325], [5.489, 7.347, 0.416], [5.398, 8.354, 3.261], [10.249, 2.731, 6.395], [10.934, 11.229, 0.447], [9.84, 1.009, 2.394], [3.174, 9.929, 9.531], [5.972, 0.408, 5.693], [3.645, 1.463, 5.315], [4.228, 7.557, 9.053], [2.946, 5.396, 8.935], [4.843, 8.197, 5.661], [4.829, 1.859, 7.655], [10.931, 8.551, 0.124], [7.894, 9.175, 8.512], [5.905, 9.571, 10.287], [4.054, 9.341, 1.19], [9.531, 1.893, 0.08], [7.114, 7.022, 9.622], [1.363, 10.344, 7.467], [0.384, 2.29, 1.374], [7.352, 0.139, 3.333], [9.263, 10.492, 4.692], [5.09, 1.619, 3.058], [9.024, 2.492, 8.64], [2.517, 2.266, 3.113], [6.979, 9.343, 5.067], [6.93, 2.689, 10.57], [9.519, 7.868, 5.028], [8.415, 0.742, 6.599], [6.281, 0.516, 0.87], [6.795, 6.874, 4.65], [0.4, 9.42, 4.626], [2.976, 0.109, 0.646], [9.185, 4.48, 10.943], [4.85, 0.851, 10.119], [6.752, 4.322, 3.857], [2.565, 4.678, 0.186], [10.708, 0.617, 7.856], [0.679, 6.164, 0.541], [0.011, 3.472, 4.102], [3.396, 11.019, 3.316], [10.372, 9.597, 6.856], [7.318, 2.466, 2.104], [3.696, 3.102, 9.772], [5.13, 5.872, 2.261], [9.552, 9.593, 2.026], [8.626, 9.84, 10.939], [7.333, 0.326, 9.648], [0.26, 7.423, 2.935], [4.18, 5.847, 4.854], [1.653, 4.814, 2.418], [9.37, 5.045, 5.243], [9.759, 7.322, 9.134], [8.034, 6.848, 7.155], [8.788, 2.726, 4.279], [3.9, 10.756, 7.075], [10.987, 9.824, 9.219], [1.467, 7.567, 9.097], [9.3, 6.549, 1.13], [1.676, 9.47, 2.313], [2.575, 1.016, 8.718]], "P": [[6.024, 8.282, 4.66], [11.152, 10.452, 7.862], [1.955, 5.66, 1.214], [8.735, 5.17, 0.922], [10.522, 1.35, 1.072]], "Si": [[1.237, 8.515, 3.565], [9.464, 1.681, 7.342], [6.406, 1.201, 10.651], [7.461, 10.011, 9.819], [2.838, 6.978, 8.506], [9.996, 9.856, 0.498], [3.548, 4.612, 10.181], [5.71, 5.765, 0.74], [2.943, 10.394, 1.896], [10.002, 3.566, 5.033], [2.769, 10.743, 8.231], [3.965, 1.766, 9.008], [6.45, 1.144, 2.383], [7.921, 3.49, 3.183], [3.51, 7.186, 5.442], [4.637, 0.79, 6.405], [8.258, 7.516, 8.582], [3.62, 1.313, 3.704], [10.201, 9.263, 5.248]]}}, "run_times": ["melt and quench on the learned potential PET-MAD-S 1.6, 2 runs (102 atoms): 3,946 to 3,976 s each on 4 vCPUs (Intel Xeon).", "r²SCAN+rVV10 relaxation in VASP, 6 runs (97 to 102 atoms): 335 to 932 s each on 16 vCPUs (AMD EPYC, Intel Xeon).", "r²SCAN response to a field in VASP, 4 runs (97 to 102 atoms): 711 to 1,634 s each on 16 vCPUs (AMD EPYC, Intel Xeon).", "r²SCAN+rVV10 force constants in VASP, 4 runs (97 to 102 atoms): 444 to 642 s each on 16 vCPUs (AMD EPYC, Intel Xeon).", "r²SCAN+rVV10 elastic constants in VASP, 6 runs (97 to 102 atoms): 574 to 1,119 s each on 16 vCPUs (AMD EPYC, Intel Xeon).", "HSE06 levels in VASP, 4 runs (97 to 102 atoms): 93 to 120 s each on 16 vCPUs (AMD EPYC).", "r²SCAN optical spectrum in VASP, 4 runs (97 to 102 atoms): 362 to 633 s each on 16 vCPUs (AMD EPYC, Intel Xeon).", "melt and quench on the learned potential PET-MAD-S 1.6 (with VASP's single points, to correct its pressure), 4 runs (97 to 102 atoms): 5,242 to 6,577 s each on 4 vCPUs (AMD EPYC).", "r²SCAN response to a field in VASP (again, by damped steps, as the Born charges had missed their sum rule) (97 atoms): 1,944 s on 16 vCPUs (AMD EPYC)."]}